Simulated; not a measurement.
{"formula": "Nb3ICl7", "space_group": "P3m1", "property": "electric field gradients and quadrupole couplings", "method": {"name": "r²SCAN+rVV10", "program": "dft", "known_error": "In our tests on 74 crystals, none a known magnet or with a U, 83 quadrupole couplings lay typically 10% from the measured ones, but small ones can be far off, and in four salts with nearly degenerate d orbitals Fe's Mössbauer splittings were mostly 1.6 to 3 times too large."}, "notes": ["The gradients are for atoms at rest. Vzz is the tensor's principal value of largest size. A coupling is the size of eQVzz/h, for the isotope's tabulated quadrupole moment Q (Stone, IAEA, INDC(NDS)-0833, 2021). A site's number counts its element's sites in the structure's order.", "Spin–orbit coupling is left out, which can move the gradients at and beside I. In our tests it moved some heavy elements' by next to nothing, and Bi's in Bi₂Se₃ by over half.", "The gradients are those of the magnetic state, whose order, uneven filling of the orbitals or slight distortion can give a site a gradient or an asymmetry that the structure's symmetry forbids. Where it makes a site's atoms differ, the largest is given. An NQR line leaves out the hyperfine field of that order, which would split it.", "The remaining notes are on the crystal's structure and ground state.", "r²SCAN+rVV10 can choose the wrong magnetic order, or give one to a crystal that really has none."], "caution": "Some of these results are doubtful; see the notes after them.", "structure": {"cell": {"a": 6.828, "c": 6.824}, "sites": [["Nb", "3d", 0.1386, 0.8614, 0], ["I", "1a", 0, 0, 0.3216], ["Cl", "1b", "1/3", "2/3", 0.798], ["Cl", "3d", 0.5012, 0.4988, 0.1919], ["Cl", "3d", 0.8342, 0.1658, 0.762]], "relaxed_in": "r²SCAN+rVV10", "starting_structure": "a calculated one from the Alexandria database"}, "values": {"sites": {"Nb": {"Vzz_1e21_V_per_m2": 3.32, "asymmetry": 0.74, "isotope": "93Nb", "quadrupole_coupling_size_MHz": 25.7, "highest_NQR_line_MHz": 4.08}, "I": {"Vzz_1e21_V_per_m2": 17.7, "asymmetry": 0.0, "isotope": "127I", "quadrupole_coupling_size_MHz": 294, "highest_NQR_line_MHz": 88.2}, "Cl1": {"Vzz_1e21_V_per_m2": -4.2, "asymmetry": 0.0, "Vzz_axis": "along c", "isotope": "35Cl", "quadrupole_coupling_size_MHz": 8.3, "highest_NQR_line_MHz": 4.15}, "Cl2": {"Vzz_1e21_V_per_m2": 8.55, "asymmetry": 0.85, "Vzz_axis": "at right angles to c", "isotope": "35Cl", "quadrupole_coupling_size_MHz": 16.9, "highest_NQR_line_MHz": 9.39}, "Cl3": {"Vzz_1e21_V_per_m2": -8.96, "asymmetry": 0.21, "Vzz_axis": "at 90° to its shortest bond (to Nb)", "isotope": "35Cl", "quadrupole_coupling_size_MHz": 17.7, "highest_NQR_line_MHz": 8.91}}}, "ground_state": {"method": "r²SCAN+rVV10", "program": "dft", "energy_above_hull_meV_per_atom": 15, "magnetic_order": "antiferromagnetic"}, "notes_on_the_results": {"notes": ["By Löwdin's projections, Cl1's p orbital along the axis of Vzz holds 1.86 electrons, and the two across it 1.78 each on average; Cl2's p orbital along the axis of Vzz holds 1.70 electrons, and the two across it 1.85 each on average; Cl3's p orbital along the axis of Vzz holds 1.86 electrons, and the two across it 1.72 each on average. These counts move charge from anions to cations, so they compare only between sites with like neighbours, and to about 0.03 electron. In our tests an imbalance of under 0.2 electron followed the gradient poorly.", "Where the asymmetry is near 1, Vzz's sign and axis say little.", "The remaining notes are on the crystal's structure and ground state.", "In r²SCAN+rVV10, a gap as narrow as this crystal's is often half the real one, or less."]}, "run_times": {"this_property": ["r²SCAN+rVV10 single point with electric field gradients (22 atoms, 72 k-points, spin-polarised): 49 s on 16 vCPUs (Intel Xeon).", "r²SCAN+rVV10 single point (22 atoms, 72 k-points, spin-polarised): 29 s on 16 vCPUs (AMD EPYC).", "Together these used 21 vCPU-minutes."]}}